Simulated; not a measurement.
{"formula": "Sr3Ag2Sn4", "space_group": "C2/m", "property": "plasma frequency and Fermi velocity", "method": {"name": "r²SCAN", "program": "The DFT code and BoltzTraP2 26.3.1", "known_error": "In our tests on 28 metals, its plasma frequencies missed the measured ones by 13% in the median and were mostly too high, most of all in the magnets Fe and FeSn, at 1.7 and 2.6 times the measured."}, "notes": ["BoltzTraP2 interpolated the bands from 1640 irreducible k-points. The sums over the Fermi surface are at 300 K, without spin–orbit coupling. The plasma frequency is Drude's, unscreened. All electrons are taken to have one mean free path λ, which isn't calculated. Correlations that make electrons heavier are left out."], "structure": {"cell": {"a": 12.468, "b": 4.741, "c": 9.479, "beta": 102.03}, "sites": [["Sr", "2a", 0, 0, 0], ["Sr", "4i", 0.3354, 0, 0.3359], ["Ag", "4i", 0.3912, 0, 0.716], ["Sn", "4i", 0.0574, 0, 0.3871], ["Sn", "4i", 0.2861, 0, 0.9382]], "relaxed_in": "r²SCAN", "starting_structure": "a calculated one from the Alexandria database"}, "values": {"plasma_frequency_eV": 2.8, "rms_fermi_velocity_1e5_m_per_s": 4.09, "resistivity_times_mean_free_path_1e-16_ohm_m2": 28.1, "lowest_plasma_frequency_eV": 2.02, "highest_plasma_frequency_eV": 3.44, "resistivity_times_mean_free_path_along_best_axis_1e-16_ohm_m2": 19.8, "resistivity_times_mean_free_path_along_worst_axis_1e-16_ohm_m2": 46.6}, "ground_state": {"method": "r²SCAN", "program": "dft", "energy_above_hull_meV_per_atom": 25, "magnetic_order": "none"}, "notes_on_the_results": {"notes": ["The plasma frequency is 3.44 eV along b, 2.74 at 17° from a and 2.02 at 17° from the normal to the ab plane, with a root mean square of 2.80. On their own k-mesh, these sums have 0.55 states per eV and atom at the Fermi level.", "The resistivity times λ is 19.8 × 10⁻¹⁶ Ω m² along b, 28.7 at 6° from a and 46.6 at 6° from the normal to the ab plane, with a harmonic mean of 28.1."]}, "run_times": {"this_property": ["r²SCAN single point with band energies, 7 runs (9 atoms, 200 k-points): from 8 s (bands at 86 k-points) to 43 s (bands at 1,640 k-points) on 16 vCPUs (AMD EPYC), summing to 2.5 min.", "BoltzTraP2, band interpolation and Boltzmann transport, 4 runs (9 atoms, 5 bands): from 3 s (86 irreducible k-points) to 17 s (1,640 irreducible k-points) on 4 vCPUs (Intel Xeon), summing to 29 s.", "Together these used 41 vCPU-minutes."]}}